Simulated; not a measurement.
{"formula": "Li4CrTaO6", "space_group": "C2", "property": "effective masses", "method": {"name": "r²SCAN+U without spin–orbit coupling or phonons, as the bare bands' conductivity masses, averaged over each edge's carriers at 300 K", "program": "The DFT code and BoltzTraP2 26.3.1"}, "notes": ["A carrier's mass is the harmonic mean over directions.", "The distance to the next band is the least at one k-point, among the states within 0.1 eV of the edge.", "The moments are held in their order, which a real crystal may have lost at 300 K. Another order, even of nearly the same energy, can halve or double a heavy mass.", "Values are capped at 50 mₑ. A heavier mass is only rough, and the interpolation's noise can make it far too light.", "These masses can depend strongly on the U, and with the same U two codes differed by a quarter in one of our tests. Real carriers in such a crystal may hop as small polarons, which are left out.", "The remaining notes are on the crystal's structure and ground state.", "In our tests on oxides, the gap in r²SCAN with a U missed measured ones by 0.5 eV on average, and was about as often too wide as too narrow.", "r²SCAN+U can choose the wrong magnetic order, or give one to a crystal that really has none."], "caution": "Some of these results are doubtful; see the notes after them.", "values": {"electron_mass_mₑ": 2.3, "electron_masses_by_direction_mₑ": {"along b": 1.2, "at 9° from the normal to the bc plane": 3.0, "at 9° from c": 10}, "electron_density_of_states_mass_mₑ": 2.8, "effective_density_of_conduction_states_at_300_K_per_cm3": 1.2e+20, "distance_to_the_next_conduction_band_of_its_spin_eV": 0.11, "hole_mass_mₑ": 34, "hole_masses_by_direction_mₑ": {"along a": 19, "along b": 31, "normal to the ab plane": "over 50"}, "hole_density_of_states_mass_mₑ": 26, "effective_density_of_valence_states_at_300_K_per_cm3": 3.4e+21, "distance_to_the_next_valence_band_of_its_spin_eV": 0.01}, "structure": {"cell": {"a": 5.108, "b": 8.842, "c": 5.108, "beta": 109.46}, "sites": [["Li", "2a", 0, 0, 0], ["Li", "2a", 0, 0.3168, 0], ["Li", "2a", 0, 0.6754, 0], ["Li", "2b", 0, 0.1611, 0.5], ["Cr", "2b", 0, 0.8292, 0.5], ["Ta", "2b", 0, 0.4951, 0.5], ["O", "4c", 0.2249, 0.6612, 0.7339], ["O", "4c", 0.2465, 0.4861, 0.2709], ["O", "4c", 0.2481, 0.8386, 0.2691]], "relaxed_in": "r²SCAN+U (U = 1 eV on Cr)", "starting_structure": "a calculated one from the Open Quantum Materials Database"}, "ground_state": {"method": "r²SCAN+U", "program": "dft", "energy_above_hull_meV_per_atom": 11, "magnetic_order": "antiferromagnetic", "kind_of_order_is_decided_in_this_method": false}, "notes_on_the_results": {"notes": ["Holes: 19.4 mₑ along a, 31.2 along b and 260 normal to the ab plane, with a harmonic mean of 34.3. Their density-of-states mass, with all bands and valleys, is 26.3 mₑ. At the edge's own wavevector, the next band of its spin lies 0.16 eV lower. Among the states within 0.1 eV of the edge, that vertical distance falls to about 0.01 eV.", "The magnetic cell is twice as large as the crystal's primitive cell. That folds the bands, so the next band can be the same one, brought from another wavevector.", "The remaining notes are on the crystal's structure and ground state.", "The magnetic order is undecided, since the lowest states are too close to rank with confidence.", "The gap depends on the order: in r²SCAN+U and on the same k-points, another state, with a net moment of 3.0 μB per formula unit, has a gap that is 0.24 eV narrower."], "on_the_method": {"known_error": "We have no test on magnets or on bands as narrow as its holes', whose masses depend strongly on the functional and the U, and whose real carriers often hop as small polarons."}}, "run_times": {"this_property": ["r²SCAN+U single point with band energies, 6 runs (24 atoms, 225 k-points, spin-polarised): from 27 s (bands at 176 k-points) to 56 s (bands at 320 k-points) on 16 vCPUs, summing to 4.3 min.", "BoltzTraP2, band interpolation and Boltzmann transport (24 atoms, 16 bands, 497 irreducible k-points): 16 s on 4 vCPUs (AMD EPYC).", "Together these used 70 vCPU-minutes."]}}